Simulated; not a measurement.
{"fragment": "SiI4", "formula": "SiI4", "face": "tetragonal MoSi₂(112)", "about": "Part of a network of reactions for the thermal atomic layer deposition of MoSi2 on itself. The slab was cut from the crystal at rev-vdW-DF2's lattice (a = 3.215, c = 7.867 Å), and is 8.3 Å thick, with its lowest 57% of atoms held and Si outermost. In rev-vdW-DF2 it had the lowest surface energy of 19 endings of 9 low-index faces that aren't polar, each in its smallest cell, at chemical potentials midway between those of the film's equilibria with its two neighbouring solids. In rev-vdW-DF2's tests of this slab with Cl, CO and an adatom, a finer k-mesh than the energies' moved an energy of adsorption by up to 0.02 eV (1.8%), a wider cell (where the site was the same) by 0.03 eV (2.3%), and more held layers by 0.09 eV (7.4%), where the percentages are of those energies' mean size. Its outer atoms shift off their symmetric places, in patterns that lie within 0.02 eV a cell of one another. The film is taken to be this form of the crystal, though it may grow in another, or be amorphous.", "method": "Plane-wave PAW DFT. rev-vdW-DF2 made the structures and vibrations, from starts that learned potentials proposed, and r²SCAN+rVV10, optB88-vdW and RPBE are single points on those structures. optB88-vdW is close kin to rev-vdW-DF2, so their agreement shows little, and RPBE has no dispersion, so it binds large fragments too weakly. A star marks what is adsorbed. Each fragment is alone in its cell on a clean face, where a film that grows is crowded and rough. Energies are electronic, with no zero-point energy unless they say so. The slab is Mo24Si60, with its lowest 48 atoms held, in a cell of 1.24 nm² by 27.5 Å, with a dipole correction. Its k-mesh is 2×2 shifted for structures and 3×3 for energies, which are extrapolated from a Gaussian smearing of 0.2 eV. Each energy had a search for lower electronic states. rev-vdW-DF2's also tested for a magnet, and the other methods have spin only where it found one. Free molecules and solids were relaxed in rev-vdW-DF2 too, in cells and meshes of their own, and each method has one cutoff for them and the slab. Atoms count as bonded within 1.22 times the sum of their covalent radii plus 0.1 Å, and hollows of different stacking aren't told apart. Wavenumbers are with the slab held still, so by the reduced mass the stretch of a bond to one of its atoms is too low, by up to about half where that atom is much the lighter.", "search": "The learned potential PET-MAD relaxed 112 starts, which were made by bringing the free molecule down onto the face, so a form that lies behind a barrier isn't among them. It then tried 96 changes to the lowest. Another learned potential relaxed 144 more starts. DFT relaxed 5 of the proposed structures.", "known_errors": ["Against 9 binding energies of H, O and small molecules on Ru, Rh and Ir, derived from measurements, the mean absolute error was 0.33 eV (29% of the mean size) in rev-vdW-DF2, 0.49 (43%) in r²SCAN+rVV10, 0.33 (29%) in optB88-vdW and 0.29 (25%) in RPBE. In rev-vdW-DF2, all of them were too strong. RPBE's error is mostly that of NH₃ and two alkanes, which it binds too weakly or not at all. In rev-vdW-DF2, 7 differences between them of over 0.2 eV (0.61 on average) were 25% off, and 100% had the right sign. So rev-vdW-DF2 missed our pass mark (0.2 eV and 25%, with differences under 50% off and 85% right in sign). Trends between faces are barely tested. No measured case had a halogen, a precursor or a large ligand, or was on Mo or a compound.", "A random 75 early fragments were searched again, about three times as hard and from another seed. In rev-vdW-DF2 that found a state over 0.1 eV lower (3% of a mean formation energy) in 6 of them, by at most 0.8 eV. The larger ones among them had had about 50 to 65 starts on PET-MAD, where later ones have 112."], "adsorption_energy_eV": {"reaction": "SiI4(g) → SiI4*", "rev-vdW-DF2": -2.08, "r²SCAN+rVV10": -1.98, "optB88-vdW": -2.17, "RPBE": -0.79, "range": "1.38 eV, 79% of their mean size (0.19 eV without RPBE)", "signs": "agree"}, "formation_energy_eV": {"reaction": "4 HI(g) + SiH4(g) → SiI4* + 4 H2(g)", "rev-vdW-DF2": -4.74, "r²SCAN+rVV10": -4.74, "optB88-vdW": -4.9, "RPBE": -3.11, "range": "1.79 eV, 41% of their mean size (0.16 eV without RPBE)", "signs": "agree"}, "desorption": {"about": "Whole, by detailed balance with an ideal gas, assuming that every collision sticks with no barrier, on 15 sites a nm². It may react sooner. The adsorbate's atoms vibrate harmonically on a rigid slab, with imaginary modes and those under 50 cm⁻¹ raised to that, which understates the entropy of what is loosely bound.", "°C": [200, 300, 400], "rev-vdW-DF2_zero_point_change_on_adsorbing_eV": -0.02, "free_energy_of_adsorption_at_10_Pa_eV": {"rev-vdW-DF2": [-0.83, -0.58, -0.34], "r²SCAN+rVV10": [-0.73, -0.48, -0.24], "optB88-vdW": [-0.92, -0.67, -0.42], "RPBE": [0.46, 0.71, 0.95]}, "log10_rate_constant_per_s": {"rev-vdW-DF2": [-5.3, -1.6, 1.0], "r²SCAN+rVV10": [-4.3, -0.8, 1.7], "optB88-vdW": [-6.2, -2.4, 0.3], "RPBE": [8.5, 9.7, 10.6], "range": [14.7, 12.1, 10.3], "range_without_RPBE": [1.9, 1.6, 1.4]}}, "in_rev-vdW-DF2": {"bonded": "I to 1 Si (×3)", "bonds_to_the_slab_Å": {"I1–Si(s)": [2.6], "I3–Si(s)": [2.58], "I4–Si(s)": [2.73]}, "own_bonds_Å": {"I1–Si2": 2.95, "Si2–I3": 3.09, "Si2–I4": 2.72, "Si2–I5": 2.57}, "bader_charge_e": -0.73, "bader_charges_e": {"I1": -0.36, "Si2": 0.73, "I3": -0.38, "I4": -0.32, "I5": -0.4}, "work_function_eV": {"clean": 4.58, "with_it": 4.91}, "largest_move_of_a_slab_atom_Å": 0.18, "wavenumbers_cm-1": "19 26 28 31 46 51 57 65 70 78 85 120 146 222 284", "structure_Å": "I1 0.00 0.00 2.65; Si2 -2.94 0.25 2.48; I3 -6.01 -0.05 2.63; I4 -3.02 2.95 2.75; I5 -3.00 -0.41 4.96; Si(s) 0.22 -0.15 0.05; Si(s) -6.21 -0.11 0.06; Si(s) -3.07 3.12 0.03"}, "doubts": ["Some of these results are doubtful; see the notes after them."], "notes_on_the_results": {"doubts": ["In DFT 4 of its 5 starts didn't stay whole, and the lowest of those became SiI3* + I*, so this minimum may be a high and short-lived one, whose energy is no guide to how strongly the face binds it."]}, "run_times": ["a search for a fragment's poses with the learned potential PET-MAD (89 atoms): 675 s on 16 vCPUs (AMD EPYC).", "relaxations with a learned potential, and not DFT (89 atoms): 6 s on one shared H100.", "rev-vdW-DF2 relaxation of a slab, 6 runs (84 to 89 atoms): 23 to 400 s each on 16 vCPUs (AMD EPYC).", "rev-vdW-DF2 single point on a slab, with a search for lower electronic states, 3 runs (84 to 89 atoms): 18 to 262 s each on 16 vCPUs (AMD EPYC).", "r²SCAN+rVV10 single point on a slab, with a search for lower electronic states, 2 runs (84 to 89 atoms): 123 to 143 s each on 16 vCPUs (AMD EPYC).", "optB88-vdW single point on a slab, with a search for lower electronic states, 2 runs (84 to 89 atoms): 34 to 71 s each on 16 vCPUs (AMD EPYC).", "RPBE single point on a slab, with a search for lower electronic states, 2 runs (84 to 89 atoms): 23 to 43 s each on 16 vCPUs (AMD EPYC).", "rev-vdW-DF2 force constants of an adsorbate by finite differences in the DFT code (89 atoms): 413 s on 16 vCPUs (AMD EPYC)."]}